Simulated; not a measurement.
{"formula": "SrNH", "space_group": "Pnma", "property": "self-trapping of a carrier as a small polaron", "of": {"carrier": "electron"}, "method": {"name": "r²SCAN supercell at one k-point, searched from several distortions in PBEsol, with the carrier's self-interaction avoided by taking its energy from an orbital of the distorted, neutral cell and its forces from a run with a twentieth of it", "program": "VASP 6.6.1, with our DFT code for the permittivities", "known_error": "In 34 cases in oxides and halides, of which only three were free holes, it agreed with measurement on whether a carrier traps itself."}, "notes": ["A starting distortion around a single atom was calculated for Sr, and for no other element.", "The remaining notes are on the crystal's structure and ground state.", "The gap in r²SCAN is typically 20 to 30% too narrow, by our tests."], "caution": "The crystal's structure or ground state is in some doubt; see the notes after the results.", "structure": {"cell": {"a": 7.535, "b": 3.945, "c": 5.6}, "sites": [["Sr", "4c", 0.1472, 0.25, 0.1918], ["N", "4c", 0.1156, 0.25, 0.7371], ["H", "4c", 0.018, 0.25, 0.6084]], "relaxed_in": "r²SCAN", "starting_structure": "a calculated one from the Materials Project"}, "values": {"trapping_energy_eV": 0.0}, "ground_state": {"method": "r²SCAN", "program": "our DFT code", "energy_above_hull_meV_per_atom": 0, "magnetic_order": "none"}, "notes_on_the_results": {"notes": ["The supercell has 72 atoms, and its images lie 10.2 Å apart. In that cell, at one mean-value k-point, away from Γ, VASP relaxed two starting distortions with PBEsol, in which none bound the electron, and then the likeliest of them with r²SCAN. In r²SCAN, at that k-point, the undistorted cell's lowest empty orbital is 81% on Sr, 12% on N and 7% on H, counting only what lies within spheres about the atoms, which would miss much of it if it is s-like.", "No self-trapped electron was found. From the likeliest starting structure it spread too far to count as localised in both functionals, even when the forces that it exerts on the atoms were artificially increased. So the trapping energy is given as 0. A large polaron, wider than the cell, isn't ruled out.", "The remaining notes are on the crystal's structure and ground state.", "Learned potentials relaxed some other structures of this formula and put them higher, and DFT didn't calculate them, so one may still be lower."]}, "run_times": {"this_property": ["Our DFT code, r²SCAN single point (12 atoms, 48 k-points): 6 s on 4 vCPUs (Intel Xeon).", "Our DFT code, r²SCAN DFPT Γ-point phonons, permittivity and Born charges with their ground state (12 atoms, 96 k-points, further k-points of its own for the field's response): 24 s on 16 vCPUs (AMD EPYC)."]}}